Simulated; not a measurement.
{"formula": "Ca4Al6PoO12", "space_group": "I-43m", "property": "refractive index and optical absorption", "method": {"name": "r²SCAN with spin–orbit coupling, by independent particles, with the shift that would give HSE06's gap without the coupling, and without excitons, local fields or phonons", "program": "dft", "known_error": "In our tests it missed 15 measured gaps of compounds of Tl, Pb or Bi by 0.4 eV on average, mostly too low, and eight refractive indices were 4% too high."}, "notes": ["Each transition is smeared by 0.1 eV, which limits how well an onset is placed.", "The remaining notes are on the crystal's structure and ground state.", "Nearly all the compounds of Po from which the hull is built are copies of like elements' compounds, so a missing competing phase is likelier than usual.", "Without spin–orbit coupling, the gap in r²SCAN of a compound of Pb, Bi or Po can be far wider than the real one, as it is in PbTe and Bi₂Te₃.", "With spin–orbit coupling a gap in r²SCAN is usually too narrow, so it needn't be nearer the real one than the gap without."], "values": {"refractive_index_at_long_wavelengths": 1.76, "electronic_permittivity": 3.09, "refractive_index_at_589_nm": 1.82, "abbe_number": 16, "onset_of_direct_absorption_at_1_per_μm_eV": 3.2, "onset_above_band_gap_eV": 0.03, "onset_of_direct_absorption_at_10_per_μm_eV": 4.24, "direct_absorption_at_589_nm_per_μm": 0, "efficiency_of_an_ideal_solar_cell_0.5_μm_thick_by_direct_absorption_percent": 2.7}, "structure": {"cell": {"a": 9.187}, "sites": [["Ca", "8c", 0.2013, 0.2013, 0.2013], ["Al", "12d", 0.25, 0.5, 0], ["Po", "2a", 0, 0, 0], ["O", "24g", 0.1513, 0.1513, 0.4399]], "relaxed_in": "r²SCAN", "starting_structure": "a guess, made by putting other elements into another crystal's structure, with its cell estimated from like compounds, by learned potentials and a fit to DFT's volumes"}, "ground_state": {"method": "r²SCAN", "program": "dft", "energy_above_hull_meV_per_atom": 0, "magnetic_order": "none"}, "notes_on_the_results": {"notes": ["Every transition is moved up by 0.46 eV, which without the coupling would make the least direct gap 3.70 eV, as in HSE06. The coupling narrows r²SCAN's least direct gap by 0.53 eV, to 2.71 eV, which the shift makes 3.17 eV. It narrows r²SCAN's band gap by 0.52 eV, and the same change turns the 3.69 eV in HSE06 into 3.17 eV.", "Up to 10 eV, the mean ε₂, smoothed by 0.1 eV, has peaks of 1.5 at 4.5 eV, 6.5 at 5.2 eV, 2.8 at 7.0 eV and 3.9 at 9.3 eV.", "Sunlight (AM1.5G) offers 1.1 mA/cm² above the band gap of 3.17 eV, of which a film 500 nm thick on a mirror, with no reflection at its front, absorbs 1.0. With only the radiative loss of a perfect absorber with that gap, a film's efficiency would be 2.7%.", "Without the coupling, by the same functional and shift, absorption would reach 1 per μm at 3.71 eV, which is 0.02 eV above its band gap of 3.69 eV; the index at 589 nm would be 1.80; the Abbe number would be 20.0; a film's efficiency would be 0.5%."]}, "run_times": {"this_property": ["HSE06 single point with band energies (23 atoms, 3×3×3 k-mesh, bands at 3 k-points): 2.4 min on 16 vCPUs (Intel Xeon).", "r²SCAN+SOC single point with band energies (23 atoms, 3×3×3 k-mesh, with a search for the band edges over many further k-points): 3.6 min on 16 vCPUs (Intel Xeon).", "r²SCAN+SOC single point with independent-particle optics (23 atoms, 32 k-points, 6,912-point k-mesh for the optics, 198 empty bands): 42 min on 32 vCPUs (Intel Xeon).", "r²SCAN single point with independent-particle optics (23 atoms, 32 k-points, 6,912-point k-mesh for the optics, 99 empty bands): 7.6 min on 16 vCPUs (Intel Xeon).", "r²SCAN single point with independent-particle optics (23 atoms, 4×4×4 k-mesh, 99 empty bands, k·p interpolation between the k-points): 5.7 min on 4 vCPUs (Intel Xeon).", "Together these used 26 vCPU-hours."]}}